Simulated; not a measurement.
{"formula": "NdB6", "space_group": "Pm-3m", "property": "the elastic constants, and the bulk, shear and Young's moduli", "method": {"name": "small strains, starting from the crystal as relaxed in PBE", "program": "our DFT code", "run_in": "PBE", "as_run": ["Our DFT code strained the relaxed crystal, in PBE."], "in_general": "The cell is strained slightly along each independent direction, its atoms are relaxed, and the elastic constants are read from the stresses, in the ground state's own method and magnetic order. The moduli are Hill's means for a dense polycrystal at 0 K. They say how a perfect crystal gives at first, and nothing of when it yields or breaks. Our DFT code, VASP or ABINIT gives the forces and stresses, and our own scripts fit the constants to them. Outside our DFT code they also relax the atoms, and they correct VASP's stress for its cutoff.", "caveats": ["Our PAW files hold the 4f electrons of Nd in the core, as those of a trivalent ion, so its 4f moments and levels are left out unless a method treats that shell by name."]}, "notes": ["Our DFT code strained the relaxed crystal, in PBE."], "caution": "Some of these results are doubtful; see the notes after them.", "values": {"bulk_modulus_in_GPa": 175, "shear_modulus_in_GPa": 109, "Young's_modulus_in_GPa": 271}, "structure": {"cell": {"a": 4.135}, "sites": [["Nd", "1a", 0, 0, 0], ["B", "6f", 0.1997, 0.5, 0.5]], "relaxed_in": "PBE", "starting_structure": "a measured one from the Crystallography Open Database"}, "notes_on_the_results": {"notes": ["Elastic constants in GPa (atoms relaxed under strains of about 2%): C₁₁ = 462, C₁₂ = 31.7, C₄₄ = 66.5.", "A polycrystal, by Hill's mean: bulk modulus 175 GPa, shear modulus 109 GPa, Young's modulus 271 GPa, Poisson's ratio 0.24. The crystal is so anisotropic that the mean is only a rough guide, since Reuss's and Voigt's bounds put the shear modulus between 91.9 and 126 GPa."]}, "run_times": {"this_calculation": ["Our DFT code, PBE relaxation in a fixed cell for the elastic constants, 2 runs (7 atoms, 16×16×16 k-mesh, 5 steps): 10 s each on 16 vCPUs (AMD EPYC)."]}}